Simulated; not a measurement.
{"formula": "TmCd2SbO6", "space_group": "R3", "property": "band gap", "method": {"name": "HSE06, without phonons or spin–orbit coupling, but for the values that name the coupling", "program": "our DFT code", "known_error": "In our tests on six semiconductors with 4f electrons in the core, HSE06's gap was narrower than the measured one, mostly an edge of absorption, by 0.35 eV on average and by up to 0.6."}, "notes": ["Real 4f levels can lie within the gap, and absorb light below it.", "The remaining notes are on the crystal's structure and ground state.", "Tm is calculated as trivalent, with its 4f electrons held in the core, so their moment and levels are left out. Its PAW file is pslibrary's, regenerated with an added f projector that was set by agreement with VASP.", "Tm's empty 4f level may really lie below the conduction band, and narrow the gap.", "The ground state's values with spin–orbit coupling are our DFT code's without it, plus the changes that VASP finds in r²SCAN, since our DFT code can't add it with our PAW files that hold 4f electrons in the core."], "structure": {"cell": {"a": 5.568, "c": 14.394}, "sites": [["Tm", "3a", 0, 0, 0], ["Cd", "3a", 0, 0, 0.2247], ["Cd", "3a", 0, 0, 0.7285], ["Sb", "3a", 0, 0, 0.5043], ["O", "9b", 0.0335, 0.6301, 0.2571], ["O", "9b", 0.0608, 0.3418, 0.0979]], "relaxed_in": "r²SCAN", "starting_structure": "a calculated one from the Alexandria database"}, "values": {"band_gap_eV": 3.47, "gap_type": "direct", "valence_top_at": "Γ", "conduction_bottom_at": "Γ", "least_direct_gap_eV": 3.47, "band_gap_with_spin_orbit_eV": 3.46, "least_direct_gap_with_spin_orbit_eV": 3.46}, "ground_state": {"method": "r²SCAN", "program": "our DFT code", "energy_above_hull_meV_per_atom": 0, "band_gap_eV": 2.46, "band_gap_with_spin_orbit_eV": 2.45, "magnetic_order_without_4f_moments": "none"}, "notes_on_the_results": {"notes": ["The gap with spin–orbit coupling is HSE06's, less the 0.01 eV that the coupling takes from the gap in VASP's r²SCAN on this structure. That is only an estimate. The least direct gap with it is estimated in the same way. The coupling can't be added in our DFT code, since our PAW files with 4f electrons in the core are only scalar-relativistic."]}, "run_times": {"this_property": ["Our DFT code, HSE06 single point (10 atoms, 4×4×4 k-mesh): 16 s on 16 vCPUs (Intel Xeon)."]}}